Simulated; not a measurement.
{"formula": "TaTe5", "space_group": "Cmcm", "property": "orbital make-up of the electronic states", "method": {"name": "r²SCAN+rVV10, with Löwdin's projections of the states", "program": "our DFT code", "known_error": "In our tests on 61 crystals, our DFT code and VASP agreed within 0.05 eV on a centre and 1 point on a share nine times in ten, but another choice of orbitals often changes a share by 10 to 60% of itself, and typically moves a centre by 0.1 eV, or by 0.3 for an early metal's d and 0.7 for a metal's p."}, "notes": ["Our DFT code projects the states on free atoms' orbitals, made orthogonal by Löwdin's method, and our own script averages over energy, so counts and shares are approximate.", "A shell's centre is the mean energy of the middle 80% of its filled states, over all its element's atoms, and its marks are the means around their 10% and 90% points. Its count includes its share of the bonds, so a formally empty shell has one too.", "Energies are from the Fermi level, and states are counted down to −17 eV. A shell may have gaps between its marks, so its centre is a mean and needn't be a level. Weight in a distant band can pull a mark far out, and the centre too.", "Densities of states are of both spins, and are converged to about 5%, except beside narrow peaks and in dips. Those at the Fermi level are averaged over about 0.1 eV, so beside a steep edge they take in its tail.", "The rest of the states lies in shells that aren't named, such as most elements' outer s, or in no orbital, as between the atoms. Most metals' empty p shells aren't projected on, so their neighbours' counts and shares take in part of that weight.", "These states are calculated without spin–orbit coupling, which would split Ta 5d and Te 5p."], "values": {"filled_shells": {"Ta 5d": {"electrons_per_atom": 4.1, "centre_eV": -3.3, "lower_mark_eV": null, "upper_mark_eV": -1.1}, "Te 5s": {"electrons_per_atom": 1.9, "centre_eV": -11.85, "lower_mark_eV": -13.7, "upper_mark_eV": -7.3}, "Te 5p": {"electrons_per_atom": 4.1, "centre_eV": -3.63, "lower_mark_eV": -6.6, "upper_mark_eV": -1.4}}, "states_at_the_fermi_level_per_eV_per_atom": 0.47, "mean_states_per_eV_per_atom_in_ranges_from_the_fermi_level": {"−1.5 to 0 eV": 0.27, "−0.3 to 0 eV": 0.48, "0 to 0.3 eV": 0.45, "0 to 1.5 eV": 0.65}, "shares_at_the_fermi_level_percent": {"Te 5p": 64, "Ta 5d": 28, "Te 5s": 3, "the rest": 4}, "states_at_the_fermi_level_per_eV_per_atom_of_its_element": {"Ta 5d": 0.79, "Te 5s": 0.019, "Te 5p": 0.37}}, "structure": {"cell": {"a": 3.796, "b": 14.282, "c": 13.955}, "sites": [["Ta", "4c", 0, 0.1987, 0.25], ["Te", "4c", 0, 0.8477, 0.25], ["Te", "8f", 0, 0.2984, 0.0669], ["Te", "8f", 0, 0.4165, 0.6501]], "relaxed_in": "r²SCAN+rVV10", "starting_structure": "a calculated one from the Alexandria database"}, "ground_state": {"method": "r²SCAN+rVV10", "program": "our DFT code", "energy_above_hull_meV_per_atom": 67, "magnetic_order": "none"}, "notes_on_the_results": {"notes": ["Part of Ta 5d lies far down, among the s bands, which pull its lower mark down to −8.4 eV, so that isn't given as a value.", "Within 1.5 eV of the Fermi level the density of states, per eV and atom and averaged over about 0.1 eV, is highest (0.80) at +0.60 eV. Within 1.5 eV of the Fermi level it is lowest (0.13) at −0.60 eV."]}, "run_times": {"this_property": ["Our DFT code, r²SCAN+rVV10 single point with density of states (12 atoms, 300 k-points, 1,620-point k-mesh for the density of states): 79 s on 16 vCPUs (AMD EPYC)."]}}